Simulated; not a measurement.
{"material": "amorphous Sb₁₇Te₅₁Se₃₂", "family": "selector and phase-change alloys", "design": {"base": "Te", "second": "Sb", "second_percent": 17, "third": "Se", "third_percent": 32, "fourth": null, "fourth_percent": 0}, "nominal_atomic_percent": {"Sb": 17.0, "Se": 32.0, "Te": 51.0}, "method": "One cell of this glass. A learned potential (a NEP) made a melt of about 100 atoms at 1400 K. The DFT code then cooled it on r²SCAN+rVV10's own forces, from 1200 to 300 K at 14 K/ps under 0.3 GPa, at Γ, with large-core PAW datasets, a cutoff of 300 eV, a smearing of 0.15 eV, steps of 10 fs and a loose convergence of the electrons. It then relaxed the atoms and the volume at 0 K, with its usual datasets. One cell's values scatter about the glass's. The load was chosen to bring six trial glasses near their measured densities when a learned potential cooled them. So fast a quench leaves more disorder than a real glass has, and the composition may really crystallise or unmix. The DFT code calculated the cells in r²SCAN+rVV10 at Γ, without spin. A cell counts as relaxed if no force is over 0.15 eV/Å. A learned potential proposes how the ions follow a strain or a field, and directions in which it slides are pinned. That can leave one cell's modulus a fifth too high. The moduli are Voigt's averages, an upper bound. Neighbours are counted within 0.4 Å of the sum of their covalent radii but not across four-membered rings, and their means are over the atoms. The mean bond length averages each kind of bond's median. The formation energy is from the elements' crystals, in the same build and at the same cutoff but on their own k-meshes, with no correction. The electrons' responses are plain r²SCAN's. ε∞ and the Born charges are by perturbation theory, on a shifted 2×2×2 mesh. The spectrum is the DFT code's, of independent electrons on a 2×2×2 mesh, with the empty bands raised by HSE06's shift. Tauc's line is fitted where α is 100,000 to 400,000 per cm. The index is at 1550 nm, from that spectrum alone. The index leaves out the defects' absorption, below the Tauc gap or under 0.25 eV in r²SCAN. From that cut up to the foot of the range of Tauc's fit, or to 0.2 eV above the cut if that is higher, ε₂ is capped by a curve of Tauc's form, (1 − cut/E)², which is scaled to meet the spectrum there, so that ε₂ falls to zero with no step. That shape is a choice. The cut, and the share of ε₂ that the cap keeps, are the whole glass's. A nearly gapless cell's index can be a fifth from the others'. In plain r²SCAN this cell's gap is 0.33 eV at Γ, but it has none on the spectrum's mesh, so a gap at Γ overstates its band gap.", "check_against_measurements": "None of these values has been checked against measurements.", "atoms_in_the_cell": {"Sb": 18, "Se": 33, "Te": 53}, "density_g_per_cm3": 5.354, "youngs_modulus_gpa": null, "mean_coordination": 2.365, "mean_bond_length_angstrom": 2.72, "formation_energy_ev_per_atom": 0.011, "refractive_index": 4.05, "tauc_gap_ev": 0.714, "bulk_modulus_gpa": null, "shear_modulus_gpa": null, "hse06_gap_between_levels_at_gamma_ev": 0.478, "failures": ["It gave no response to a field. Its gap in r²SCAN is under 0.25 eV, at Γ or on a 2×2×2 mesh, which is too narrow for a response to a field."], "structure_relaxed_by_dft": {"cubic_cell_side_angstrom": 15.306, "positions_angstrom": {"Sb": [[4.722, 12.881, 5.947], [5.268, 1.503, 13.316], [11.638, 6.097, 13.266], [0.749, 6.307, 14.75], [1.746, 0.895, 5.13], [14.513, 2.858, 12.201], [7.464, 0.392, 5.467], [10.939, 1.421, 3.895], [5.233, 3.562, 4.436], [7.761, 6.179, 9.704], [6.415, 9.83, 1.475], [8.719, 10.716, 10.142], [8.999, 8.992, 13.912], [3.771, 13.976, 10.9], [6.309, 1.453, 9.642], [1.167, 13.062, 7.631], [8.827, 12.302, 4.307], [5.982, 12.061, 13.29]], "Se": [[4.666, 10.704, 15.051], [14.239, 4.572, 14.186], [7.204, 9.689, 12.065], [0.72, 1.268, 13.686], [2.621, 0.912, 2.55], [5.64, 5.067, 10.549], [11.265, 13.004, 14.499], [12.046, 0.671, 1.691], [7.989, 2.228, 11.467], [4.192, 7.44, 2.567], [13.895, 13.337, 7.522], [12.401, 2.055, 8.12], [3.398, 2.614, 14.779], [7.31, 7.78, 0.148], [0.068, 0.591, 10.156], [13.57, 6.447, 3.606], [7.202, 5.731, 7.103], [6.287, 14.205, 10.249], [9.896, 14.179, 10.925], [0.422, 9.159, 1.536], [4.316, 11.416, 11.41], [2.917, 7.684, 12.191], [11.058, 13.148, 5.391], [7.354, 12.912, 6.509], [8.813, 15.265, 3.242], [9.208, 6.762, 12.51], [7.612, 3.069, 5.346], [10.638, 12.009, 11.371], [7.794, 15.038, 14.657], [14.429, 0.758, 4.905], [0.095, 10.811, 6.288], [4.055, 1.825, 11.021], [1.692, 13.524, 5.151]], "Te": [[0.761, 7.919, 4.387], [3.912, 14.287, 13.74], [11.701, 13.341, 2.211], [15.067, 6.961, 11.197], [1.719, 4.04, 5.643], [5.284, 7.417, 6.866], [9.818, 7.109, 6.038], [10.4, 10.277, 2.101], [0.014, 11.567, 0.779], [8.306, 9.518, 4.806], [1.593, 4.919, 1.831], [10.184, 15.029, 13.687], [13.531, 7.68, 1.286], [10.35, 13.647, 8.008], [9.369, 3.802, 9.796], [12.04, 10.06, 8.133], [12.297, 8.362, 5.81], [13.059, 15.043, 9.241], [13.411, 5.666, 7.036], [10.615, 8.597, 10.005], [13.869, 9.623, 11.85], [4.918, 4.353, 0.719], [8.461, 11.625, 0.648], [2.928, 5.243, 12.981], [6.202, 6.125, 3.52], [3.339, 9.17, 4.258], [9.274, 0.883, 7.624], [1.216, 4.262, 10.742], [12.632, 5.676, 10.635], [8.173, 1.909, 0.862], [6.658, 9.867, 7.104], [4.582, 0.386, 6.466], [5.048, 0.098, 2.503], [3.078, 9.907, 8.627], [0.346, 13.073, 11.588], [15.261, 2.722, 1.759], [4.875, 12.736, 3.101], [4.161, 4.126, 6.985], [14.312, 12.77, 3.006], [9.707, 3.868, 2.878], [11.746, 4.229, 1.056], [1.044, 6.747, 6.883], [10.8, 3.458, 13.84], [1.111, 10.579, 12.529], [4.259, 7.336, 9.786], [14.006, 3.195, 4.2], [10.781, 4.532, 7.011], [14.443, 14.569, 13.633], [14.733, 3.236, 8.053], [1.917, 0.684, 8.18], [12.526, 9.551, 14.207], [0.39, 9.363, 8.332], [7.303, 4.066, 14.637]]}}, "notes_on_the_results": {"why_null": "Values of youngs_modulus_gpa, bulk_modulus_gpa and shear_modulus_gpa that aren't known to be sound are left out."}, "run_times": ["melt and quench on a learned NEP in LAMMPS, and an anneal on PET-MAD-S 1.6, of which only 4 hot melts are used here, 6 runs (96 to 104 atoms): 955 to 1,122 s each on 4 vCPUs (AMD EPYC).", "r²SCAN+rVV10 dynamics in the DFT code, for one of a quench's four stages, 16 runs (96 to 104 atoms): 160 to 232 s each on one H100.", "r²SCAN+rVV10 relaxation, 4 runs (96 to 104 atoms): 396 to 743 s each on 8 vCPUs (Intel Xeon).", "r²SCAN optical spectrum and HSE06 levels in the DFT code, 4 runs (96 to 104 atoms): 130 to 344 s each on 16 vCPUs (AMD EPYC).", "r²SCAN+rVV10 elastic constants in the DFT code, with the ions' moves proposed by the learned potential PET-MAD-S 1.6, 4 runs (96 to 104 atoms): 306 to 901 s each on 16 vCPUs (AMD EPYC, Intel Xeon).", "r²SCAN response to a field in the DFT code, 3 runs (96 to 104 atoms): 25 to 32 s each on one H100.", "r²SCAN+rVV10 force constants in the DFT code, along moves proposed by the learned potential PET-MAD-S 1.6, 3 runs (96 to 104 atoms): 157 to 276 s each on 16 vCPUs (AMD EPYC, Intel Xeon)."]}